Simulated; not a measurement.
{"formula": "Zn2P4O12·8H2O", "space_group": "P-1", "property": "refractive index and optical absorption", "method": {"name": "r²SCAN by independent particles, moved to HSE06's gap, without excitons, local fields, phonons or spin–orbit coupling", "program": "dft", "known_error": "In our tests on 54 crystals with direct gaps over 1.2 eV, it missed the refractive index measured below the gap by 3% on average, while Abbe numbers were about a quarter too high, and absorption near the edge was often only half the measured."}, "notes": ["The onsets share the error of HSE06's gap. In our tests on 19 crystals other than halides to which it gave over 6 eV, HSE06 missed the measured gap, mostly an edge of absorption, by 0.65 eV on average, and was usually too narrow.", "The remaining notes are on the crystal's structure and ground state.", "A real form can lie above another if it is made at high pressure or temperature. DFT can also misrank two forms, as r²SCAN puts rutile above anatase, and hcp Co above bcc.", "The gap in r²SCAN is typically 20 to 30% too narrow, by our tests."], "caution": "The crystal's structure or ground state is in some doubt; see the notes after the results.", "structure": {"cell": {"a": 7.066, "b": 7.121, "c": 8.619, "alpha": 101.37, "beta": 106.19, "gamma": 96.43}, "sites": [["Zn", "1a", 0, 0, 0], ["Zn", "1g", 0, 0.5, 0.5], ["H", "2i", 0.0228, 0.3553, 0.7778], ["H", "2i", 0.1685, 0.5441, 0.2601], ["H", "2i", 0.1997, 0.7724, 0.8679], ["H", "2i", 0.2527, 0.324, 1.0216], ["H", "2i", 0.2702, 0.1704, 0.8721], ["H", "2i", 0.3323, 0.8755, 0.0542], ["H", "2i", 0.4214, 0.652, 0.1802], ["H", "2i", 0.4868, 0.4789, 0.712], ["P", "2i", 0.2703, 0.1749, 0.4157], ["P", "2i", 0.34, 0.9054, 0.6302], ["O", "2i", 0.0452, 0.5605, 0.2872], ["O", "2i", 0.1679, 0.1314, 0.2351], ["O", "2i", 0.1729, 0.2227, 0.9225], ["O", "2i", 0.1975, 0.8133, 0.9826], ["O", "2i", 0.2027, 0.7487, 0.6566], ["O", "2i", 0.2429, 0.3515, 0.5275], ["O", "2i", 0.2143, 0.9851, 0.4796], ["O", "2i", 0.395, 0.5221, 0.1972], ["O", "2i", 0.4461, 0.0705, 0.7771], ["O", "2i", 0.5082, 0.1949, 0.4521]], "relaxed_in": "r²SCAN", "starting_structure": "a measured one from the Crystallography Open Database"}, "values": {"refractive_index_at_long_wavelengths": 1.52, "electronic_permittivity": 2.31, "refractive_index_at_589_nm": 1.53, "refractive_index_at_589_nm_by_polarisation": {"at 34° from b": 1.52, "at 20° from a": 1.52, "at 44° from c": 1.55}, "birefringence_at_long_wavelengths": 0.029, "birefringence_at_589_nm": 0.03, "abbe_number": 85, "onset_of_direct_absorption_at_1_per_μm_eV": 7.77, "onset_above_band_gap_eV": 0.81, "onset_of_direct_absorption_at_10_per_μm_eV": 8.85, "direct_absorption_at_589_nm_per_μm": 0, "efficiency_of_an_ideal_solar_cell_0.5_μm_thick_by_direct_absorption_percent": 0.0}, "ground_state": {"method": "r²SCAN", "program": "dft", "energy_above_hull_meV_per_atom": 22, "magnetic_order": "none"}, "notes_on_the_results": {"notes": ["Every transition is moved up by 1.45 eV, which makes the least direct gap 7.11 eV, as in HSE06. The band gap in HSE06 is 6.97 eV, and without phonons nothing is absorbed between the two.", "The transition across r²SCAN's least direct gap, at Γ, is forbidden or nearly so: its Kane energy 2|p|²/m is under 0.01 eV. The first transition at that point whose mean Kane energy is 1 eV or more lies 1.04 eV higher.", "Direct absorption that is under 1 per μm, but can still matter in a thick piece, begins at the least direct gap of 7.11 eV.", "Some polarisation reaches 1 per μm at 7.56 eV, and at 8.00 eV all of them do, a spread of 0.44 eV. The first polarisation lies at 47° from b and the last at 20° from a, 80° apart.", "Up to 14 eV, the mean ε₂, smoothed by 0.1 eV, has a peak of 2.6 at 11.6 eV.", "The remaining notes are on the crystal's structure and ground state.", "The crystal lies 22 meV per atom above another structure of this formula, one from the Materials Project in space group P2_1/c."]}, "run_times": {"this_property": ["HSE06 single point with band energies (42 atoms, 18 k-points, bands at 6 k-points): 26 s on 16 vCPUs (AMD EPYC).", "r²SCAN single point with independent-particle optics (42 atoms, 48 k-points, 195 bands, k·p interpolation between the k-points): 51 s on 16 vCPUs (AMD EPYC).", "r²SCAN single point with independent-particle optics (42 atoms, 48 k-points, 1 k-point for the optics, 73 empty bands): 19 s on 16 vCPUs (AMD EPYC).", "Together these used 26 vCPU-minutes."]}}